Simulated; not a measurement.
{"formula": "ScTi2N", "space_group": "Cmmm", "property": "relaxed structure and formation energy", "method": {"name": "r²SCAN", "program": "dft", "known_error": "On compounds other than oxides and halides in our tests, it missed measured formation enthalpies by 0.06 eV per atom and volumes by 1.6% on average. Its competing phases and elements may have used one too. Put on one zero, their energies agreed within 0.13 meV per atom in nine of ten, but about one magnetic run in fifty ended in another state."}, "notes": ["A learned potential took the relaxation's first steps, and DFT finished it. No distortion of lower symmetry was looked for, except any that an order of spins or orbitals brings, so the crystal may be unstable against one.", "The hull is built from a list of measured and predicted phases of these elements, in the same method. Most of those were relaxed by a learned potential and then loosely by DFT, which in a few left the potential's cell as it was.", "In our tests the cohesive energies of 22 transition metals missed by 0.4 eV per atom on average, and a compound carries its elements' errors in proportion.", "The states at the Fermi level are averaged over about 0.1 eV.", "The formation energy is relative to hcp Sc (ferromagnetic in r²SCAN, unlike the real metal; the moments lower it by about 40 meV per atom), ω-Ti (lower in r²SCAN than its usual form) and N₂ molecules.", "Our list of phases has no other structure of this formula, so none was compared."], "structure": {"cell": {"a": 4.588, "b": 8.675, "c": 3.039}, "sites": [["Sc", "2a", 0, 0, 0], ["Ti", "4j", 0, 0.3415, 0.5], ["N", "2b", 0.5, 0, 0]], "relaxed_in": "r²SCAN", "before_relaxation": {"source": "a calculated one from the Alexandria database", "space_group": "Cmmm", "cell": {"a": 4.596, "b": 8.695, "c": 3.053}, "sites": [["Sc", "2a", 0, 0, 0], ["Ti", "4j", 0, 0.3412, 0.5], ["N", "2b", 0.5, 0, 0]]}}, "values": {"formation_energy_eV_per_atom": -1.023, "energy_above_hull_meV_per_atom": 77, "cohesive_energy_eV_per_atom": 5.57, "band_gap_eV": 0.0, "states_at_fermi_level_per_eV_per_atom": 0.88, "unenhanced_sommerfeld_coefficient_mJ_per_K2_per_mol_of_atoms": 2.06, "density_g_per_cm3": 4.25, "volume_Å3_per_atom": 15.12, "magnetic_order": "none", "dimensions_of_bonding": 3, "is_polar": false, "nearest_neighbours_Å": {"Ti–N": 2.05, "Sc–N": 2.29}, "neighbours": {"Sc": "2 N at 2.29 Å (180° apart), 2 Sc at 3.04 Å and 12 Ti (8 at 3.08 and 4 at 3.33 Å)", "Ti": "2 N at 2.05 Å (96° apart), 5 Ti (1 at 2.75, 2 at 2.79 and 2 at 3.04 Å) and 6 Sc (4 at 3.08 and 2 at 3.33 Å)", "N": "4 Ti at 2.05 Å and 2 Sc at 2.29 Å [NTi₄Sc₂ octahedron, angles 84 to 96°]"}, "lowest_mixture_of_other_formulas": [{"formula": "Sc6N5", "space_group": "C2/m", "share_of_atoms": 0.458, "formation_energy_eV_per_atom": -2.002, "structure_is_from": "Alexandria"}, {"formula": "Ti", "share_of_atoms": 0.417}, {"formula": "Ti2N", "space_group": "P4_2/mnm", "share_of_atoms": 0.125, "formation_energy_eV_per_atom": -1.458, "structure_is_from": "the Materials Project"}], "energy_above_that_mixture_meV_per_atom": 77}, "notes_on_the_results": {"notes": ["No lower state came from starting with parallel or opposed spins."]}, "run_times": {"relaxation_and_ground_state": ["The learned potential PET-MAD, first guess at the structure, which DFT may not use (4 atoms): 10 s on 4 vCPUs (Intel Xeon).", "r²SCAN single point, 17 runs: from 5 s (4 atoms, 144 k-points, spin-polarised) to 25 s (8 atoms, 400 k-points, spin-polarised, light settings) on 4 vCPUs (AMD EPYC), summing to 4.1 min.", "r²SCAN single point, 2 runs (8 atoms, spin-polarised, light settings): 7 s (400 k-points) and 13 s (480 k-points) on 16 vCPUs (AMD EPYC).", "r²SCAN relaxation, 2 runs (4 atoms): 10 s (648 k-points, 6 steps) and 35 s (3,672 k-points, 5 steps) on 4 vCPUs (Intel Xeon 6975P-C).", "r²SCAN single point with band energies (4 atoms, 800 k-points, bands at 546 k-points): 13 s on 4 vCPUs (Intel Xeon).", "Together these used 26 vCPU-minutes."]}}